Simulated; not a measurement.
{"formula": "SnNb2O6", "space_group": "C2/c", "property": "point defect", "of": {"defect": "N on O's site", "site": ["O", "8f", 0.2192, 0.0607, 0.3508]}, "method": {"name": "HSE06 supercell at one k-point, with the atoms held where r²SCAN left them after a search in PBEsol, and corrected for its size", "program": "VASP 6.6.1, with our DFT code for the band gap and the permittivities, and pydefect 0.10.1 for the correction", "known_error": "Only two deep acceptors' levels were checked, which were 0.06 and 0.13 eV deeper than measured; it binds localised holes less deeply than our study in r²SCAN, by up to 2 eV in the widest gaps."}, "notes": ["Only the nearest neighbours are listed, so longer bonds may be left out.", "In such a compound of Nb, HSE06's gap may be too wide as well as too narrow, and the levels' depths err with it.", "The remaining notes are on the crystal's structure and ground state.", "The gap in r²SCAN is typically 20 to 30% too narrow, by our tests."], "structure": {"cell": {"a": 17.168, "b": 4.892, "c": 5.586, "beta": 91.4}, "sites": [["Sn", "4e", 0, 0.2273, 0.25], ["Nb", "8f", 0.1699, 0.2407, 0.6749], ["O", "8f", 0.0729, 0.0804, 0.5931], ["O", "8f", 0.1435, 0.4605, 0.9267], ["O", "8f", 0.2192, 0.0607, 0.3508]], "relaxed_in": "r²SCAN", "starting_structure": "a measured one from the Crystallography Open Database"}, "values": {"host_band_gap_eV": 2.5, "stable_charges": [0, -1], "further_charges_may_be_stable": true, "transition_levels": [{"charges": "0/-1", "above_valence_band_eV": 0.33, "below_conduction_band_eV": 2.17}]}, "ground_state": {"method": "r²SCAN", "program": "our DFT code", "energy_above_hull_meV_per_atom": 0, "magnetic_order": "none"}, "notes_on_the_results": {"notes": ["Charges from +1 to −1 were calculated, in a supercell of 72 atoms whose images lie 10.4 Å apart. There, at one mean-value k-point, away from Γ, VASP relaxed nine defect structures with PBEsol, and then, with r²SCAN, the best at each charge that the defect held. A relaxation stops, often at its first step in the second functional, once it is predicted to gain under 4 meV more in the first or 8 meV in the second, and that gain is counted. One that runs out of steps may have up to 50 meV left. The size correction (after Kumagai and Oba) uses a static permittivity of 20 to over 200 by axis. Of three sites it is on the one that is lowest at a charge of −1, by 0.05 and 0.10 eV in PBEsol. Its other charges were started only there, and on another site its levels may differ.", "VASP then ran HSE06 on two of the defect's structures and on the perfect cell, with the atoms held. Those are the states that were stable in r²SCAN or might become so, and the hybrid hasn't tested any other charge. The valence-band top is the perfect cell's highest level, moved by r²SCAN's step from its k-point to the true top, and the gap of 2.5 eV is HSE06's by our DFT code. These values leave out spin–orbit coupling, which hardly changes the ground state's gap.", "As the Fermi level rises through the gap, the defect's charge goes from 0 to −1. (0/−1) lies 0.33 eV above the valence-band top and 2.17 eV below the conduction-band bottom. No positive state was found to be stable in the gap (but no starting structure put a second hole into the first one's distortion).", "Counting from the valence-band top, the study from r²SCAN's energies, in the same gap, has (0/−1) at 0.44 eV. That study's energy at a charge of 0 isn't plain r²SCAN's, whose self-interaction tends to spread a carrier. The trapped hole's energy is taken from its orbital, as calculated in the same structure without that carrier.", "At a charge of −1, it has 3 Nb at 1.93 to 2.09 Å, where O had 3 Nb at 1.95 to 2.20 Å. At a charge of 0, with one unpaired electron and 44% of the atoms' spin on one Sn, it has 3 Nb at 1.93 to 2.14 Å, where O had 3 Nb at 1.95 to 2.20 Å.", "With self-interaction taken out, the study in r²SCAN traps a hole 0.44 eV from the valence-band top, at a charge of 0. Methods can differ by half an eV or more on such a carrier, even on one structure."]}, "run_times": {"this_property": ["Our DFT code, r²SCAN single point (18 atoms, 36 k-points): 10 s on 4 vCPUs (Intel Xeon Platinum 8488C).", "Our DFT code, HSE06 single point with band energies (18 atoms, 36 k-points, bands at 3 k-points): 58 s on 16 vCPUs (AMD EPYC).", "Our DFT code, r²SCAN single point with band energies (18 atoms, 100 k-points, bands at 4 k-points): 18 s on 4 vCPUs (AMD EPYC 9R45).", "Our DFT code, r²SCAN DFPT Γ-point phonons, permittivity and Born charges with their ground state (18 atoms, 72 k-points, 72-point k-mesh for the density and further k-points of its own for the field's response): 53 s on 16 vCPUs (Intel Xeon).", "Our DFT code, r²SCAN DFPT Γ-point phonons with their ground state (18 atoms, 270 k-points): 3.0 min on 16 vCPUs (Intel Xeon).", "pydefect, finite-size charge corrections, 16 runs: 2 to 3 s each on 4 vCPUs, summing to 36 s.", "Its runs, timed or not, include those on the perfect crystal, and the semilocal search for the defect's structures."]}}